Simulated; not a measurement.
{"formula": "Na3Zn2NiF9", "space_group": "P-3m1", "property": "band gap", "method": {"name": "HSE06, without phonons or spin–orbit coupling", "program": "dft", "known_error": "In our tests on 44 magnetic insulators of 3d metals, HSE06 missed the measured gap, mostly an edge of absorption, by 0.7 eV on average, and was usually too wide."}, "notes": ["Whether the gap is direct is judged in the zone of the magnetic cell, which is twice as large as the crystal's primitive cell and folds its bands.", "Excitations within a partly filled d shell can absorb light far below this gap.", "The remaining notes are on the crystal's structure and ground state.", "r²SCAN+U can choose the wrong magnetic order, or give one to a crystal that really has none."], "structure": {"cell": {"a": 5.607, "c": 6.885}, "sites": [["Na", "1a", 0, 0, 0], ["Na", "2d", "1/3", "2/3", 0.3554], ["Zn", "2d", "1/3", "2/3", 0.8348], ["Ni", "1b", 0, 0, 0.5], ["F", "3e", 0.5, 0, 0], ["F", "6i", 0.1675, 0.8325, 0.6627]], "relaxed_in": "r²SCAN+U (U = 2.4 eV on Ni)", "starting_structure": "a calculated one from the Alexandria database"}, "values": {"band_gap_eV": 5.45, "gap_type": "indirect", "least_direct_gap_eV": 5.59, "sizes_of_the_largest_moments_within_atomic_spheres_μB": {"Ni": 1.75}}, "ground_state": {"method": "r²SCAN+U", "program": "dft", "energy_above_hull_meV_per_atom": 76, "band_gap_eV": 4.08, "magnetic_order": "antiferromagnetic"}, "run_times": {"this_property": ["HSE06 single point with band energies (30 atoms, 24 k-points, bands at 5 k-points, spin-polarised): 3.5 min on 16 vCPUs (Intel Xeon)."]}}